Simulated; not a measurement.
{"formula": "UO2(H3PO2)(H2PO2)2", "space_group": "P2_12_12_1", "property": "refractive index and optical absorption", "method": {"name": "r²SCAN by independent particles, moved to HSE06's gap, without excitons, local fields, phonons or spin–orbit coupling", "program": "dft", "known_error": "In our tests on 54 crystals with direct gaps over 1.2 eV, it missed the refractive index measured below the gap by 3% on average, while Abbe numbers were about a quarter too high, and absorption near the edge was often only half the measured."}, "notes": ["With an empty 5f shell, the real absorption can begin far under HSE06's gap. UO₃'s begins about 1 eV under it (Wei et al., Chem. Sci. 16, 6744, 2025), and uranyl salts absorb from 2.5 eV (Skrodzki et al., Sci. Rep. 8, 11629, 2018), though our HSE06 gives UO₂F₂ a gap of 5.0 eV. If p, d or f levels of uranium form a band edge, spin–orbit coupling mixes them, which can brighten a weak or forbidden transition, though not one that parity forbids. r²SCAN misplaces the f levels of uranium, so the transitions from or to them are unreliable.", "The onsets share the error of HSE06's gap.", "The remaining notes are on the crystal's structure and ground state.", "Where empty 5f levels set the gap, that in r²SCAN can be far narrower than a hybrid functional's, and we haven't tested it against measurement.", "With spin–orbit coupling a gap in r²SCAN is usually too narrow, so it needn't be nearer the real one than the gap without."], "caution": "Some of these results are doubtful; see the notes after them.", "structure": {"cell": {"a": 7.157, "b": 7.18, "c": 17.612}, "sites": [["U", "4a", 0.1936, 0.0243, 0.3772], ["H", "4a", -0.0001, 0.574, 0.3982], ["H", "4a", 0.0887, 0.9332, 0.5582], ["H", "4a", 0.1027, 0.6791, 0.7019], ["H", "4a", 0.2155, 0.2763, 0.5631], ["H", "4a", 0.2266, 0.4936, 0.2818], ["H", "4a", 0.2238, 0.8062, 0.1844], ["H", "4a", 0.2341, 0.5439, 0.4814], ["P", "4a", 0.0532, 0.616, 0.4729], ["P", "4a", 0.1394, 0.1933, 0.6279], ["P", "4a", 0.2143, 0.3539, 0.2261], ["O", "4a", 0.0327, 0.7931, 0.845], ["O", "4a", 0.0649, 0.8287, 0.4789], ["O", "4a", 0.0761, 0.0227, 0.9713], ["O", "4a", 0.1132, 0.9819, 0.6108], ["O", "4a", 0.1072, 0.4331, 0.1587], ["O", "4a", 0.1011, 0.2189, 0.4281], ["O", "4a", 0.1338, 0.1778, 0.2614], ["O", "4a", 0.22, 0.1762, 0.8294]], "relaxed_in": "r²SCAN", "starting_structure": "a calculated one from the Materials Project"}, "values": {"refractive_index_at_long_wavelengths": 1.67, "electronic_permittivity": 2.78, "refractive_index_at_589_nm": 1.69, "refractive_index_at_589_nm_by_polarisation": {"along a": 1.66, "along b": 1.72, "along c": 1.68}, "birefringence_at_long_wavelengths": 0.06, "birefringence_at_589_nm": 0.057, "abbe_number": 42, "onset_of_direct_absorption_at_1_per_μm_eV": 4.53, "onset_above_band_gap_eV": 0.05, "onset_of_direct_absorption_at_10_per_μm_eV": 4.88, "direct_absorption_at_589_nm_per_μm": 0, "efficiency_of_an_ideal_solar_cell_0.5_μm_thick_by_direct_absorption_percent": 0.0}, "ground_state": {"method": "r²SCAN", "program": "dft", "energy_above_hull_meV_per_atom": 109, "magnetic_order": "none"}, "notes_on_the_results": {"notes": ["Every transition is moved up by 1.79 eV, which makes the least direct gap 4.48 eV, as in HSE06. That is also its band gap.", "The transition across r²SCAN's least direct gap, at Γ, is forbidden or nearly so: its Kane energy 2|p|²/m is under 0.01 eV. No transition at that point up to 3.0 eV higher has a mean Kane energy of 1 eV.", "The polarisations' onsets lie close together: their spread, from where one reaches 1 per μm to where all do, is 0.02 eV.", "Up to 11 eV, the mean ε₂, smoothed by 0.1 eV, has peaks of 1.1 at 5.7 eV, 0.66 at 7.7 eV and 2.8 at 9.4 eV.", "Spin–orbit coupling, which is left out, narrows the least direct gap by 0.27 eV, and may move the onsets by as much.", "A uranyl group also absorbs light from about 2.5 eV (Skrodzki et al., 2018, Sci. Rep. 8, 11629), by an excitation within the group, which a band gap leaves out.", "The remaining notes are on the crystal's structure and ground state.", "The ground state's band edges weren't searched for again with spin–orbit coupling, so its gap with that may be too wide."]}, "run_times": {"this_property": ["HSE06 single point with band energies (76 atoms, 12 k-points, bands at 7 k-points): 12 min on 32 vCPUs (Intel Xeon).", "r²SCAN single point with independent-particle optics (76 atoms, 18 k-points, 420 bands, k·p interpolation between the k-points): 74 s on 16 vCPUs (AMD EPYC).", "r²SCAN single point with independent-particle optics (76 atoms, 18 k-points, 1 k-point for the optics, 160 empty bands): 42 s on 16 vCPUs (AMD EPYC).", "Together these used 7.0 vCPU-hours."]}}